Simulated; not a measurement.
{"formula": "Na2RhH5", "space_group": "Pnma", "property": "relaxed structure and formation energy", "method": {"name": "r²SCAN", "program": "dft", "known_error": "On compounds other than oxides and halides in our tests, it missed measured formation enthalpies by 0.06 eV per atom and volumes by 1.6% on average. Its competing phases and elements may have used any of our builds. Put on one zero, their energies agreed within 0.13 meV per atom in nine of ten, but about one magnetic run in fifty ended in another state."}, "notes": ["A learned potential took the relaxation's first steps, and DFT finished it. No distortion of lower symmetry was looked for, except any that an order of spins or orbitals brings, so the crystal may be unstable against one.", "The hull is built from a list of measured and predicted phases of these elements, in the same method. Most of those were relaxed by a learned potential and then loosely by DFT, which in a few left the potential's cell as it was.", "In our tests the cohesive energies of 22 transition metals missed by 0.4 eV per atom on average, and a compound carries its elements' errors in proportion.", "The formation energy leaves out zero-point energy, which matters with so much hydrogen.", "A label such as Na1 counts that element's sites, in the structure's order.", "The formation energy is relative to bcc Na, fcc Rh and H₂ molecules.", "Our list of phases has no other structure of this formula, so none was compared.", "The gap in r²SCAN is typically 20 to 30% too narrow, by our tests."], "structure": {"cell": {"a": 6.522, "b": 4.945, "c": 10.03}, "sites": [["Na", "4c", 0.0177, 0.25, 0.2109], ["Na", "4c", 0.3336, 0.25, 0.9191], ["Rh", "4c", 0.3347, 0.25, 0.5584], ["H", "4a", 0, 0, 0], ["H", "4c", 0.2004, 0.25, 0.4133], ["H", "4c", 0.456, 0.25, 0.6997], ["H", "8d", 0.1834, 0.0284, 0.6192]], "relaxed_in": "r²SCAN", "before_relaxation": {"source": "a calculated one from the Alexandria database", "space_group": "Pnma", "cell": {"a": 6.516, "b": 4.954, "c": 10.019}, "sites": [["Na", "4c", 0.0144, 0.25, 0.2121], ["Na", "4c", 0.3346, 0.25, 0.9203], ["Rh", "4c", 0.334, 0.25, 0.5598], ["H", "4a", 0, 0, 0], ["H", "4c", 0.192, 0.25, 0.4161], ["H", "4c", 0.4562, 0.25, 0.7026], ["H", "8d", 0.1825, 0.0261, 0.6224]]}}, "values": {"formation_energy_eV_per_atom": -0.361, "energy_above_hull_meV_per_atom": 3, "cohesive_energy_eV_per_atom": 2.77, "band_gap_eV": 2.88, "gap_is_direct": false, "least_direct_gap_eV": 2.96, "density_g_per_cm3": 3.16, "volume_Å3_per_atom": 10.11, "magnetic_order": "none", "dimensions_of_bonding": 3, "is_polar": false, "nearest_neighbours_Å": {"Rh–H": 1.6, "Na–H": 2.34}, "neighbours": {"Na1": "10 H at 2.35 to 2.56 Å", "Na2": "10 H at 2.34 to 2.74 Å", "Rh": "6 H at 1.60 to 1.74 Å [RhH₆ octahedron]", "H1": "2 Rh at 1.74 Å (180° apart) and 4 Na (2 at 2.45 and 2 at 2.63 Å)", "H2, H3 and H4": "1 Rh at 1.60 to 1.70 Å and 4 Na at 2.34 to 2.74 Å"}, "shortest_distances_of_other_pairs_Å": {"Na–Rh": 2.95, "Na–Na": 3.35, "Rh–Rh": 3.48}, "lowest_mixture_of_other_formulas": [{"formula": "Na3RhH6", "space_group": "Pnma", "share_of_atoms": 0.625, "formation_energy_eV_per_atom": -0.415, "structure_is_from": "the Materials Project"}, {"formula": "NaRhH3", "space_group": "Pm-3m", "share_of_atoms": 0.312, "formation_energy_eV_per_atom": -0.335, "structure_is_from": "Alexandria"}, {"formula": "H2", "share_of_atoms": 0.062}], "energy_above_that_mixture_meV_per_atom": 3}, "notes_on_the_results": {"notes": ["Through its 10 H, Na1 shares faces with 7 Na and 3 Rh, an edge with 1 Na, and corners with 6 Na and 3 Rh. Through its 10 H, Na2 shares faces with 5 Na and 3 Rh, edges with 3 Na and 1 Rh, and corners with 8 Na and 1 Rh. Through its 6 H, Rh shares faces with 6 Na, an edge with 1 Na, and corners with 4 Na and 2 Rh (Rh–H–Rh 180°).", "No moments survive from a start with parallel spins.", "The band gap is indirect, from Γ to a point near k = (0.32, 0.33, 0). The least direct gap lies at a point near k = (0.3, 0.33, 0). Here k is in the reciprocal axes of the conventional cell."]}, "run_times": {"relaxation_and_ground_state": ["The learned potential PET-MAD, first guess at the structure, which DFT may not use (32 atoms): 13 s on 4 vCPUs (Intel Xeon).", "r²SCAN single point (32 atoms, 36 k-points, spin-polarised): 12 s on 4 vCPUs (AMD EPYC).", "r²SCAN single point (32 atoms, 120 k-points): 8 s on 16 vCPUs (Intel Xeon).", "r²SCAN relaxation (32 atoms, 36 k-points, 6 steps): 9 s on 16 vCPUs (Intel Xeon).", "r²SCAN single point with band energies, 4 runs (32 atoms, 36 k-points): from 5 s (bands at 30 k-points) to 12 s (bands at 73 k-points) on 16 vCPUs (Intel Xeon), summing to 31 s.", "Together these used 14 vCPU-minutes."]}}